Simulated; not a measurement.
{"material": "amorphous Al₀.₈Dy₀.₂O₁.₅ on GaN", "family": "amorphous insulators on GaN and silicon carbide", "design": {"channel": "GaN", "host": "Al", "guest": "Dy", "share": 0.2, "nitrogen": 0}, "what": "one periodic stack of amorphous Al₀.₈Dy₀.₂O₁.₅ and GaN(0001), with two interfaces", "formula": "Al40Dy10Ga120H18N120O84", "method": "Quenched from the melt with the learned potential PET-MAD, and partly relaxed in r²SCAN (our DFT code) with the channel's inner planes held. The barriers use this stack's line-up, HSE06 edges for the channel, and dielectric-dependent PBE0 edges for the vibrating glass. The channel is two mirrored halves, whose backs are capped with hydrogen and face each other across a gap.", "check_against_measurements": {"summary": "Barriers for holes were compared with 18 photoemission values from three groups, mostly of simple oxides on GaN. A change of insulator within one group's values was 0.63 eV off, against 1.03 eV for predicting no change, but among the metal oxides alone it was hardly better than predicting no change. Barriers for electrons failed the same check (1.6 eV off, no better than no change), and oxynitrides, the interface's own dipole and the other properties are unchecked.", "properties": {"barrier for holes": {"bar": "missed, with an error in a change of 0.63 eV, where 0.5 was allowed and predicting no change gives 1.03", "least_change_taken_as_resolved": "0.65 eV"}}, "failed": {"barrier for electrons": "an error in a change of 1.63 eV, against a bar of 0.50 and 1.60 for predicting no change"}}, "known_limit": "Against 12 measured cases on GaN and SiC, ten of this method's conduction edges were within about 0.8 eV, as often high as low. MgO's was about 3 eV too low, and that of an oxide of Al and Ti 1.5 eV too high. So a change in the barrier for electrons between insulators was no better than predicting none. Where our DFT code holds a lanthanide's 4f shell in the core, it uses pslibrary's PAW files with an added f projector. That projector was set by agreement with VASP, so a repeat in VASP isn't wholly independent.", "caveats": ["The learned potential treated Dy as Y. DFT has Dy with its 4f shell in the core, so the edges leave out any 4f levels.", "By our own rule, a cell is partly crystallised if its cations' strongest Bragg peak is over half a perfect crystal's. Glassy ones have 0.15 to 0.4 of it, and some lie between.", "The hybrid's gaps of these glasses can miss those of real films by about 2 eV either way. Silica's is 9.9 eV against a measured 8.9 (Afanas'ev and Stesmans, 2000), and MgO's barriers on GaN are 2.3 eV for holes and 0.1 for electrons, against a measured 1.2 and 2.8 (Supardan and colleagues, 2019)."], "against_photoemission": "This very pair wasn't compared. In the check's Al₂O₃ on GaN, the insulator's conduction edge over the channel's valence edge is 0.13 eV above the median of 3 series of measurements (whose values span 0.8 eV), and the barrier for holes is within 0.1 eV of the median of 2 series of measurements (whose values span 0.8 eV). This design may miss by another amount.", "quench_ps": 13.8, "partly_crystallised": false, "strongest_bragg_peak_of_the_cations": 0.269, "barriers_ev": {"electrons": 2.214, "holes": 1.453}, "r2scan_gap_at_one_k_point_ev": 1.969, "largest_force_left_ev_angstrom": 0.047, "structure_from_learned_potential": {"lattice_angstrom": [[9.567, 5.524, 0.0], [-9.567, 5.524, 0.0], [0.0, 0.0, 47.165]], "sites_fractional": [["Ga", 0.994, 0.4912, 0.5948], ["Ga", 0.1618, 0.8252, 0.5951], ["Ga", 0.9979, 0.9953, 0.5945], ["Ga", 0.1616, 0.3215, 0.5966], ["Ga", 0.3314, 0.6612, 0.5954], ["Ga", 0.3299, 0.1633, 0.5946], ["Ga", 0.4966, 0.494, 0.5948], ["Ga", 0.6599, 0.8223, 0.5972], ["Ga", 0.4958, 0.9948, 0.5927], ["Ga", 0.6616, 0.3275, 0.5929], ["Ga", 0.832, 0.6636, 0.5947], ["Ga", 0.8306, 0.1604, 0.5934], ["N", 0.1633, 0.6587, 0.582], ["N", 0.3258, 0.9937, 0.5809], ["N", 0.1624, 0.1595, 0.5805], ["N", 0.3268, 0.4929, 0.5822], ["N", 0.4982, 0.8264, 0.5815], ["N", 0.4972, 0.3302, 0.5804], ["N", 0.6643, 0.6602, 0.5816], ["N", 0.8261, 0.9904, 0.5819], ["N", 0.6642, 0.1603, 0.5801], ["N", 0.831, 0.4971, 0.5811], ["N", 0.9991, 0.8292, 0.5813], ["N", 0.9997, 0.3291, 0.5814], ["Ga", 0.1666, 0.6657, 0.5401], ["Ga", 0.3317, 0.9994, 0.5397], ["Ga", 0.1662, 0.1661, 0.5397], ["Ga", 0.3319, 0.4987, 0.5404], ["Ga", 0.5005, 0.8321, 0.54], ["Ga", 0.4995, 0.3332, 0.5395], ["Ga", 0.6664, 0.666, 0.5402], ["Ga", 0.8319, 0.9981, 0.5402], ["Ga", 0.6666, 0.1659, 0.5392], ["Ga", 0.8333, 0.5002, 0.5397], ["Ga", 0.0004, 0.8332, 0.5398], ["Ga", 0.0009, 0.3333, 0.5399], ["N", 0.0, 0.5, 0.5262], ["N", 0.1667, 0.8333, 0.5262], ["N", 0.0, 0.0, 0.5262], ["N", 0.1667, 0.3333, 0.5262], ["N", 0.3333, 0.6667, 0.5262], ["N", 0.3333, 0.1667, 0.5262], ["N", 0.5, 0.5, 0.5262], ["N", 0.6667, 0.8333, 0.5262], ["N", 0.5, 0.0, 0.5262], ["N", 0.6667, 0.3333, 0.5262], ["N", 0.8333, 0.6667, 0.5262], ["N", 0.8333, 0.1667, 0.5262], ["Ga", 0.0, 0.5, 0.4847], ["Ga", 0.1667, 0.8333, 0.4847], ["Ga", 0.0, 0.0, 0.4847], ["Ga", 0.1667, 0.3333, 0.4847], ["Ga", 0.3333, 0.6667, 0.4847], ["Ga", 0.3333, 0.1667, 0.4847], ["Ga", 0.5, 0.5, 0.4847], ["Ga", 0.6667, 0.8333, 0.4847], ["Ga", 0.5, 0.0, 0.4847], ["Ga", 0.6667, 0.3333, 0.4847], ["Ga", 0.8333, 0.6667, 0.4847], ["Ga", 0.8333, 0.1667, 0.4847], ["N", 0.1667, 0.6667, 0.4712], ["N", 0.3333, 1.0, 0.4712], ["N", 0.1667, 0.1667, 0.4712], ["N", 0.3333, 0.5, 0.4712], ["N", 0.5, 0.8333, 0.4712], ["N", 0.5, 0.3333, 0.4712], ["N", 0.6667, 0.6667, 0.4712], ["N", 0.8333, 1.0, 0.4712], ["N", 0.6667, 0.1667, 0.4712], ["N", 0.8333, 0.5, 0.4712], ["N", 0.0, 0.8333, 0.4712], ["N", 1.0, 0.3333, 0.4712], ["Ga", 0.1667, 0.6667, 0.4297], ["Ga", 0.3333, 1.0, 0.4297], ["Ga", 0.1667, 0.1667, 0.4297], ["Ga", 0.3333, 0.5, 0.4297], ["Ga", 0.5, 0.8333, 0.4297], ["Ga", 0.5, 0.3333, 0.4297], ["Ga", 0.6667, 0.6667, 0.4297], ["Ga", 0.8333, 1.0, 0.4297], ["Ga", 0.6667, 0.1667, 0.4297], ["Ga", 0.8333, 0.5, 0.4297], ["Ga", 0.0, 0.8333, 0.4297], ["Ga", 1.0, 0.3333, 0.4297], ["N", 0.0, 0.5, 0.4161], ["N", 0.1667, 0.8333, 0.4161], ["N", 0.0, 0.0, 0.4161], ["N", 0.1667, 0.3333, 0.4161], ["N", 0.3333, 0.6667, 0.4161], ["N", 0.3333, 0.1667, 0.4161], ["N", 0.5, 0.5, 0.4161], ["N", 0.6667, 0.8333, 0.4161], ["N", 0.5, 0.0, 0.4161], ["N", 0.6667, 0.3333, 0.4161], ["N", 0.8333, 0.6667, 0.4161], ["N", 0.8333, 0.1667, 0.4161], ["Ga", 0.0, 0.5, 0.3746], ["Ga", 0.1667, 0.8333, 0.3746], ["Ga", 0.0, 0.0, 0.3746], ["Ga", 0.1667, 0.3333, 0.3746], ["Ga", 0.3333, 0.6667, 0.3746], ["Ga", 0.3333, 0.1667, 0.3746], ["Ga", 0.5, 0.5, 0.3746], ["Ga", 0.6667, 0.8333, 0.3746], ["Ga", 0.5, 0.0, 0.3746], ["Ga", 0.6667, 0.3333, 0.3746], ["Ga", 0.8333, 0.6667, 0.3746], ["Ga", 0.8333, 0.1667, 0.3746], ["N", 0.1667, 0.6667, 0.361], ["N", 0.3333, 1.0, 0.361], ["N", 0.1667, 0.1667, 0.361], ["N", 0.3333, 0.5, 0.361], ["N", 0.5, 0.8333, 0.361], ["N", 0.5, 0.3333, 0.361], ["N", 0.6667, 0.6667, 0.361], ["N", 0.8333, 1.0, 0.361], ["N", 0.6667, 0.1667, 0.361], ["N", 0.8333, 0.5, 0.361], ["N", 0.0, 0.8333, 0.361], ["N", 1.0, 0.3333, 0.361], ["H", 0.3333, 1.0, 0.3394], ["H", 0.1667, 0.1667, 0.3394], ["H", 0.3333, 0.5, 0.3394], ["H", 0.5, 0.8333, 0.3394], ["H", 0.6667, 0.6667, 0.3394], ["H", 0.6667, 0.1667, 0.3394], ["H", 0.8333, 0.5, 0.3394], ["H", 0.0, 0.8333, 0.3394], ["H", 1.0, 0.3333, 0.3394], ["Ga", 0.0023, 0.504, 0.0015], ["Ga", 0.1774, 0.8433, 0.9973], ["Ga", 0.0045, 0.0067, 0.9993], ["Ga", 0.162, 0.3305, 0.0028], ["Ga", 0.3394, 0.6744, 0.0044], ["Ga", 0.3407, 0.1759, 0.0013], ["Ga", 0.5042, 0.5057, 0.0016], ["Ga", 0.676, 0.8416, 0.9985], ["Ga", 0.5077, 0.0016, 0.0022], ["Ga", 0.669, 0.3346, 0.0004], ["Ga", 0.8345, 0.6659, 0.9959], ["Ga", 0.8324, 0.1709, 0.9994], ["N", 0.1686, 0.675, 0.0141], ["N", 0.3397, 0.0064, 0.0133], ["N", 0.1711, 0.1674, 0.0145], ["N", 0.3336, 0.5008, 0.0141], ["N", 0.5112, 0.8375, 0.0152], ["N", 0.5056, 0.3396, 0.0143], ["N", 0.6736, 0.6737, 0.0125], ["N", 0.8381, 0.0061, 0.0134], ["N", 0.669, 0.1702, 0.0148], ["N", 0.834, 0.5042, 0.0131], ["N", 0.0038, 0.8352, 0.0099], ["N", 0.9964, 0.3349, 0.0148], ["Ga", 0.1661, 0.6682, 0.0553], ["Ga", 0.3336, 0.0003, 0.055], ["Ga", 0.1669, 0.166, 0.0556], ["Ga", 0.3335, 0.4996, 0.0556], ["Ga", 0.5028, 0.8345, 0.056], ["Ga", 0.501, 0.3339, 0.0555], ["Ga", 0.6688, 0.6687, 0.0544], ["Ga", 0.8336, 0.0008, 0.0547], ["Ga", 0.6677, 0.1675, 0.0555], ["Ga", 0.833, 0.501, 0.0547], ["Ga", 0.0004, 0.8329, 0.0534], ["Ga", 0.9984, 0.333, 0.0556], ["N", 0.0, 0.5, 0.0686], ["N", 0.1667, 0.8333, 0.0686], ["N", 0.0, 0.0, 0.0686], ["N", 0.1667, 0.3333, 0.0686], ["N", 0.3333, 0.6667, 0.0686], ["N", 0.3333, 0.1667, 0.0686], ["N", 0.5, 0.5, 0.0686], ["N", 0.6667, 0.8333, 0.0686], ["N", 0.5, 0.0, 0.0686], ["N", 0.6667, 0.3333, 0.0686], ["N", 0.8333, 0.6667, 0.0686], ["N", 0.8333, 0.1667, 0.0686], ["Ga", 0.0, 0.5, 0.1101], ["Ga", 0.1667, 0.8333, 0.1101], ["Ga", 0.0, 0.0, 0.1101], ["Ga", 0.1667, 0.3333, 0.1101], ["Ga", 0.3333, 0.6667, 0.1101], ["Ga", 0.3333, 0.1667, 0.1101], ["Ga", 0.5, 0.5, 0.1101], ["Ga", 0.6667, 0.8333, 0.1101], ["Ga", 0.5, 0.0, 0.1101], ["Ga", 0.6667, 0.3333, 0.1101], ["Ga", 0.8333, 0.6667, 0.1101], ["Ga", 0.8333, 0.1667, 0.1101], ["N", 0.1667, 0.6667, 0.1237], ["N", 0.3333, 1.0, 0.1237], ["N", 0.1667, 0.1667, 0.1237], ["N", 0.3333, 0.5, 0.1237], ["N", 0.5, 0.8333, 0.1237], ["N", 0.5, 0.3333, 0.1237], ["N", 0.6667, 0.6667, 0.1237], ["N", 0.8333, 1.0, 0.1237], ["N", 0.6667, 0.1667, 0.1237], ["N", 0.8333, 0.5, 0.1237], ["N", 0.0, 0.8333, 0.1237], ["N", 1.0, 0.3333, 0.1237], ["Ga", 0.1667, 0.6667, 0.1652], ["Ga", 0.3333, 1.0, 0.1652], ["Ga", 0.1667, 0.1667, 0.1652], ["Ga", 0.3333, 0.5, 0.1652], ["Ga", 0.5, 0.8333, 0.1652], ["Ga", 0.5, 0.3333, 0.1652], ["Ga", 0.6667, 0.6667, 0.1652], ["Ga", 0.8333, 1.0, 0.1652], ["Ga", 0.6667, 0.1667, 0.1652], ["Ga", 0.8333, 0.5, 0.1652], ["Ga", 0.0, 0.8333, 0.1652], ["Ga", 1.0, 0.3333, 0.1652], ["N", 0.0, 0.5, 0.1788], ["N", 0.1667, 0.8333, 0.1788], ["N", 0.0, 0.0, 0.1788], ["N", 0.1667, 0.3333, 0.1788], ["N", 0.3333, 0.6667, 0.1788], ["N", 0.3333, 0.1667, 0.1788], ["N", 0.5, 0.5, 0.1788], ["N", 0.6667, 0.8333, 0.1788], ["N", 0.5, 0.0, 0.1788], ["N", 0.6667, 0.3333, 0.1788], ["N", 0.8333, 0.6667, 0.1788], ["N", 0.8333, 0.1667, 0.1788], ["Ga", 0.0, 0.5, 0.2203], ["Ga", 0.1667, 0.8333, 0.2203], ["Ga", 0.0, 0.0, 0.2203], ["Ga", 0.1667, 0.3333, 0.2203], ["Ga", 0.3333, 0.6667, 0.2203], ["Ga", 0.3333, 0.1667, 0.2203], ["Ga", 0.5, 0.5, 0.2203], ["Ga", 0.6667, 0.8333, 0.2203], ["Ga", 0.5, 0.0, 0.2203], ["Ga", 0.6667, 0.3333, 0.2203], ["Ga", 0.8333, 0.6667, 0.2203], ["Ga", 0.8333, 0.1667, 0.2203], ["N", 0.1667, 0.6667, 0.2338], ["N", 0.3333, 1.0, 0.2338], ["N", 0.1667, 0.1667, 0.2338], ["N", 0.3333, 0.5, 0.2338], ["N", 0.5, 0.8333, 0.2338], ["N", 0.5, 0.3333, 0.2338], ["N", 0.6667, 0.6667, 0.2338], ["N", 0.8333, 1.0, 0.2338], ["N", 0.6667, 0.1667, 0.2338], ["N", 0.8333, 0.5, 0.2338], ["N", 0.0, 0.8333, 0.2338], ["N", 1.0, 0.3333, 0.2338], ["H", 0.3333, 1.0, 0.2555], ["H", 0.1667, 0.1667, 0.2555], ["H", 0.3333, 0.5, 0.2555], ["H", 0.5, 0.8333, 0.2555], ["H", 0.6667, 0.6667, 0.2555], ["H", 0.6667, 0.1667, 0.2555], ["H", 0.8333, 0.5, 0.2555], ["H", 0.0, 0.8333, 0.2555], ["H", 1.0, 0.3333, 0.2555], ["O", 0.2888, 0.3791, 0.9256], ["Al", 0.808, 0.4094, 0.8254], ["Dy", 0.4896, 0.1512, 0.6604], ["O", 0.0058, 0.043, 0.9611], ["O", 0.4883, 0.1478, 0.712], ["O", 0.3525, 0.2063, 0.9612], ["O", 0.7289, 0.2556, 0.9116], ["O", 0.3434, 0.7015, 0.9666], ["O", 0.9388, 0.8933, 0.7516], ["O", 0.1452, 0.3394, 0.7303], ["O", 0.0079, 0.506, 0.9627], ["O", 0.1519, 0.2725, 0.6349], ["Al", 0.0261, 0.5579, 0.7181], ["O", 0.7766, 0.7363, 0.686], ["Dy", 0.9129, 0.1795, 0.725], ["O", 0.4579, 0.0734, 0.923], ["O", 0.1712, 0.1175, 0.7818], ["Al", 0.295, 0.9102, 0.7921], ["O", 0.1943, 0.7636, 0.8655], ["Al", 0.8716, 0.1832, 0.8074], ["Al", 0.8275, 0.8268, 0.6504], ["O", 0.46, 0.9791, 0.6304], ["O", 0.5703, 0.7771, 0.8343], ["Al", 0.0588, 0.8303, 0.744], ["O", 0.1729, 0.6474, 0.8147], ["Dy", 0.1984, 0.5169, 0.943], ["O", 0.7212, 0.8486, 0.9579], ["Al", 0.4337, 0.3667, 0.9397], ["Al", 0.3786, 0.6904, 0.715], ["Al", 0.1889, 0.119, 0.8812], ["O", 0.6767, 0.6358, 0.7362], ["Al", 0.1694, 0.4066, 0.6946], ["Al", 0.3039, 0.0582, 0.9379], ["O", 0.4338, 0.3366, 0.7472], ["O", 0.1335, 0.7981, 0.7745], ["Al", 0.7215, 0.2833, 0.7127], ["Dy", 0.3533, 0.6112, 0.8214], ["O", 0.1959, 0.5843, 0.703], ["O", 0.3949, 0.5834, 0.7434], ["O", 0.2127, 0.2851, 0.8732], ["O", 0.1914, 0.9393, 0.7227], ["Al", 0.4589, 0.6268, 0.654], ["O", 0.4062, 0.2905, 0.6812], ["O", 0.9556, 0.48, 0.635], ["O", 0.9194, 0.1305, 0.7744], ["O", 0.3484, 0.1922, 0.6326], ["O", 0.7347, 0.0179, 0.8201], ["O", 0.0692, 0.5092, 0.9063], ["Al", 0.0347, 0.8952, 0.8322], ["O", 0.3926, 0.052, 0.7688], ["O", 0.7217, 0.9176, 0.7265], ["O", 0.4103, 0.2635, 0.806], ["Al", 0.3064, 0.9403, 0.8554], ["O", 0.9096, 0.9066, 0.8085], ["O", 0.8273, 0.9804, 0.6724], ["Al", 0.5576, 0.9342, 0.8307], ["Al", 0.7262, 0.8531, 0.8126], ["O", 0.523, 0.5155, 0.9624], ["O", 0.4376, 0.8799, 0.8014], ["Al", 0.1247, 0.1992, 0.9375], ["O", 0.9681, 0.9845, 0.6333], ["O", 0.6675, 0.8299, 0.7776], ["O", 0.9411, 0.6022, 0.6852], ["Al", 0.5196, 0.5255, 0.7564], ["O", 0.2502, 0.4352, 0.7916], ["Al", 0.8559, 0.0349, 0.9449], ["O", 0.6729, 0.4188, 0.7116], ["Al", 0.2161, 0.654, 0.8881], ["O", 0.1858, 0.0918, 0.9185], ["O", 0.8672, 0.696, 0.6343], ["O", 0.8056, 0.6379, 0.9559], ["O", 0.3564, 0.9179, 0.6793], ["O", 0.6496, 0.3891, 0.8404], ["O", 0.7901, 0.1371, 0.9602], ["Al", 0.3299, 0.33, 0.6514], ["O", 0.2405, 0.896, 0.9577], ["O", 0.9686, 0.153, 0.9166], ["Dy", 0.5553, 0.2176, 0.8815], ["Al", 0.3533, 0.1877, 0.7729], ["Al", 0.3542, 0.9651, 0.7148], ["Al", 0.7524, 0.8076, 0.7488], ["Al", 0.7971, 0.6077, 0.7083], ["O", 0.7109, 0.1591, 0.7377], ["O", 0.5103, 0.7327, 0.6875], ["O", 0.7743, 0.2634, 0.8065], ["O", 0.1088, 0.5475, 0.7555], ["O", 0.0123, 0.2524, 0.8311], ["O", 0.3541, 0.6888, 0.6359], ["Dy", 0.4258, 0.4899, 0.8851], ["Al", 0.4846, 0.3058, 0.7133], ["O", 0.4653, 0.4897, 0.6335], ["O", 0.6506, 0.772, 0.6363], ["O", 0.5066, 0.352, 0.9078], ["O", 0.3193, 0.4688, 0.6737], ["O", 0.4894, 0.9984, 0.8557], ["Dy", 0.5822, 0.9746, 0.7603], ["Al", 0.0396, 0.6374, 0.8399], ["O", 0.5772, 0.5469, 0.7911], ["O", 0.9445, 0.6545, 0.7342], ["O", 0.08, 0.0413, 0.8523], ["O", 0.1523, 0.7761, 0.6353], ["Al", 0.9828, 0.6431, 0.6496], ["Al", 0.9926, 0.0225, 0.7787], ["Al", 0.065, 0.618, 0.7843], ["O", 0.8589, 0.1881, 0.6325], ["O", 0.4264, 0.4615, 0.8395], ["Al", 0.3742, 0.8508, 0.9457], ["O", 0.6716, 0.3111, 0.9617], ["O", 0.5253, 0.9868, 0.9634], ["O", 0.2667, 0.5536, 0.8673], ["Al", 0.5393, 0.4262, 0.8185], ["O", 0.6657, 0.3042, 0.6309], ["O", 0.9583, 0.7341, 0.8463], ["Al", 0.3276, 0.83, 0.6477], ["Al", 0.9691, 0.1365, 0.652], ["Dy", 0.0312, 0.3307, 0.8746], ["O", 0.22, 0.9367, 0.8231], ["Dy", 0.2162, 0.2588, 0.8239], ["Al", 0.6958, 0.8457, 0.6924], ["O", 0.3267, 0.0885, 0.8732], ["O", 0.5952, 0.6419, 0.911], ["O", 0.0238, 0.2498, 0.6824], ["O", 0.9155, 0.5568, 0.8045], ["O", 0.7172, 0.2294, 0.6776], ["Al", 0.6341, 0.1516, 0.943], ["Al", 0.2147, 0.4655, 0.7571], ["Al", 0.8123, 0.3089, 0.647], ["Dy", 0.8463, 0.4654, 0.9333], ["O", 0.4094, 0.8494, 0.7311], ["Al", 0.6674, 0.6716, 0.944], ["O", 0.9402, 0.4596, 0.8535], ["O", 0.1289, 0.3164, 0.9652], ["O", 0.909, 0.3786, 0.7172], ["O", 0.3254, 0.7428, 0.9159]]}, "structure_after_r2scan": {"lattice_angstrom": [[9.567, 5.524, 0.0], [-9.567, 5.524, 0.0], [0.0, 0.0, 47.165]], "sites_fractional": [["Ga", 0.9941, 0.4916, 0.5951], ["Ga", 0.1618, 0.8256, 0.5952], ["Ga", 0.9982, 0.9957, 0.5946], ["Ga", 0.1615, 0.3217, 0.5967], ["Ga", 0.3314, 0.6616, 0.5955], ["Ga", 0.33, 0.1634, 0.5949], ["Ga", 0.4965, 0.4943, 0.5951], ["Ga", 0.6602, 0.8227, 0.5972], ["Ga", 0.4959, 0.9954, 0.593], ["Ga", 0.6615, 0.3278, 0.5933], ["Ga", 0.8319, 0.6638, 0.5949], ["Ga", 0.8304, 0.1605, 0.5936], ["N", 0.1633, 0.6591, 0.582], ["N", 0.3257, 0.9939, 0.581], ["N", 0.1626, 0.1599, 0.5806], ["N", 0.3269, 0.4934, 0.5822], ["N", 0.4984, 0.8269, 0.5815], ["N", 0.4974, 0.3306, 0.5805], ["N", 0.6644, 0.6604, 0.5816], ["N", 0.8265, 0.991, 0.5819], ["N", 0.6644, 0.1606, 0.5803], ["N", 0.8311, 0.4975, 0.5812], ["N", 0.9992, 0.8295, 0.5813], ["N", 0.9995, 0.3294, 0.5815], ["Ga", 0.1665, 0.6657, 0.5402], ["Ga", 0.3317, 0.9995, 0.5399], ["Ga", 0.1663, 0.1661, 0.5399], ["Ga", 0.3319, 0.4988, 0.5405], ["Ga", 0.5005, 0.8323, 0.5401], ["Ga", 0.4996, 0.3334, 0.5397], ["Ga", 0.6664, 0.666, 0.5402], ["Ga", 0.8319, 0.9982, 0.5403], ["Ga", 0.6666, 0.1659, 0.5394], ["Ga", 0.8332, 0.5002, 0.5399], ["Ga", 0.0004, 0.8333, 0.5399], ["Ga", 0.001, 0.3334, 0.5401], ["N", 0.0, 0.5, 0.5262], ["N", 0.1667, 0.8333, 0.5262], ["N", 0.0, 0.0, 0.5262], ["N", 0.1667, 0.3333, 0.5262], ["N", 0.3333, 0.6667, 0.5262], ["N", 0.3333, 0.1667, 0.5262], ["N", 0.5, 0.5, 0.5262], ["N", 0.6667, 0.8333, 0.5262], ["N", 0.5, 0.0, 0.5262], ["N", 0.6667, 0.3333, 0.5262], ["N", 0.8333, 0.6667, 0.5262], ["N", 0.8333, 0.1667, 0.5262], ["Ga", 0.0, 0.5, 0.4847], ["Ga", 0.1667, 0.8333, 0.4847], ["Ga", 0.0, 0.0, 0.4847], ["Ga", 0.1667, 0.3333, 0.4847], ["Ga", 0.3333, 0.6667, 0.4847], ["Ga", 0.3333, 0.1667, 0.4847], ["Ga", 0.5, 0.5, 0.4847], ["Ga", 0.6667, 0.8333, 0.4847], ["Ga", 0.5, 0.0, 0.4847], ["Ga", 0.6667, 0.3333, 0.4847], ["Ga", 0.8333, 0.6667, 0.4847], ["Ga", 0.8333, 0.1667, 0.4847], ["N", 0.1667, 0.6667, 0.4712], ["N", 0.3333, 1.0, 0.4712], ["N", 0.1667, 0.1667, 0.4712], ["N", 0.3333, 0.5, 0.4712], ["N", 0.5, 0.8333, 0.4712], ["N", 0.5, 0.3333, 0.4712], ["N", 0.6667, 0.6667, 0.4712], ["N", 0.8333, 1.0, 0.4712], ["N", 0.6667, 0.1667, 0.4712], ["N", 0.8333, 0.5, 0.4712], ["N", 0.0, 0.8333, 0.4712], ["N", 1.0, 0.3333, 0.4712], ["Ga", 0.1667, 0.6667, 0.4297], ["Ga", 0.3333, 1.0, 0.4297], ["Ga", 0.1667, 0.1667, 0.4297], ["Ga", 0.3333, 0.5, 0.4297], ["Ga", 0.5, 0.8333, 0.4297], ["Ga", 0.5, 0.3333, 0.4297], ["Ga", 0.6667, 0.6667, 0.4297], ["Ga", 0.8333, 1.0, 0.4297], ["Ga", 0.6667, 0.1667, 0.4297], ["Ga", 0.8333, 0.5, 0.4297], ["Ga", 0.0, 0.8333, 0.4297], ["Ga", 1.0, 0.3333, 0.4297], ["N", 0.0, 0.5, 0.4161], ["N", 0.1667, 0.8333, 0.4161], ["N", 0.0, 0.0, 0.4161], ["N", 0.1667, 0.3333, 0.4161], ["N", 0.3333, 0.6667, 0.4161], ["N", 0.3333, 0.1667, 0.4161], ["N", 0.5, 0.5, 0.4161], ["N", 0.6667, 0.8333, 0.4161], ["N", 0.5, 0.0, 0.4161], ["N", 0.6667, 0.3333, 0.4161], ["N", 0.8333, 0.6667, 0.4161], ["N", 0.8333, 0.1667, 0.4161], ["Ga", 0.0, 0.5, 0.3746], ["Ga", 0.1667, 0.8333, 0.3746], ["Ga", 0.0, 0.0, 0.3746], ["Ga", 0.1667, 0.3333, 0.3746], ["Ga", 0.3333, 0.6667, 0.3746], ["Ga", 0.3333, 0.1667, 0.3746], ["Ga", 0.5, 0.5, 0.3746], ["Ga", 0.6667, 0.8333, 0.3746], ["Ga", 0.5, 0.0, 0.3746], ["Ga", 0.6667, 0.3333, 0.3746], ["Ga", 0.8333, 0.6667, 0.3746], ["Ga", 0.8333, 0.1667, 0.3746], ["N", 0.1667, 0.6667, 0.361], ["N", 0.3333, 1.0, 0.361], ["N", 0.1667, 0.1667, 0.361], ["N", 0.3333, 0.5, 0.361], ["N", 0.5, 0.8333, 0.361], ["N", 0.5, 0.3333, 0.361], ["N", 0.6667, 0.6667, 0.361], ["N", 0.8333, 1.0, 0.361], ["N", 0.6667, 0.1667, 0.361], ["N", 0.8333, 0.5, 0.361], ["N", 0.0, 0.8333, 0.361], ["N", 1.0, 0.3333, 0.361], ["H", 0.3333, 1.0, 0.3394], ["H", 0.1667, 0.1667, 0.3394], ["H", 0.3333, 0.5, 0.3394], ["H", 0.5, 0.8333, 0.3394], ["H", 0.6667, 0.6667, 0.3394], ["H", 0.6667, 0.1667, 0.3394], ["H", 0.8333, 0.5, 0.3394], ["H", 0.0, 0.8333, 0.3394], ["H", 1.0, 0.3333, 0.3394], ["Ga", 0.0019, 0.5054, 0.0013], ["Ga", 0.1776, 0.8451, 0.997], ["Ga", 0.0047, 0.0087, 0.9992], ["Ga", 0.162, 0.3324, 0.0026], ["Ga", 0.3396, 0.6767, 0.0038], ["Ga", 0.3409, 0.1778, 0.001], ["Ga", 0.5044, 0.5074, 0.0013], ["Ga", 0.6765, 0.8432, 0.9983], ["Ga", 0.5082, 0.0033, 0.0019], ["Ga", 0.6695, 0.3364, 0.0001], ["Ga", 0.8344, 0.6672, 0.9958], ["Ga", 0.8324, 0.1723, 0.9992], ["N", 0.1687, 0.6767, 0.014], ["N", 0.3403, 0.0084, 0.0131], ["N", 0.1716, 0.1695, 0.0144], ["N", 0.334, 0.5031, 0.0138], ["N", 0.5117, 0.8391, 0.0149], ["N", 0.506, 0.3415, 0.0141], ["N", 0.6738, 0.6753, 0.0125], ["N", 0.8383, 0.0076, 0.0133], ["N", 0.6695, 0.1719, 0.0146], ["N", 0.834, 0.5058, 0.0131], ["N", 0.004, 0.837, 0.0098], ["N", 0.9963, 0.3363, 0.0148], ["Ga", 0.166, 0.6683, 0.0551], ["Ga", 0.3337, 0.0006, 0.0548], ["Ga", 0.167, 0.1663, 0.0554], ["Ga", 0.3335, 0.4999, 0.0554], ["Ga", 0.5029, 0.8346, 0.0557], ["Ga", 0.5011, 0.3342, 0.0553], ["Ga", 0.6688, 0.6689, 0.0543], ["Ga", 0.8335, 0.001, 0.0546], ["Ga", 0.6677, 0.1677, 0.0554], ["Ga", 0.833, 0.5012, 0.0545], ["Ga", 0.0004, 0.8331, 0.0533], ["Ga", 0.9983, 0.3331, 0.0555], ["N", 0.0, 0.5, 0.0686], ["N", 0.1667, 0.8333, 0.0686], ["N", 0.0, 0.0, 0.0686], ["N", 0.1667, 0.3333, 0.0686], ["N", 0.3333, 0.6667, 0.0686], ["N", 0.3333, 0.1667, 0.0686], ["N", 0.5, 0.5, 0.0686], ["N", 0.6667, 0.8333, 0.0686], ["N", 0.5, 0.0, 0.0686], ["N", 0.6667, 0.3333, 0.0686], ["N", 0.8333, 0.6667, 0.0686], ["N", 0.8333, 0.1667, 0.0686], ["Ga", 0.0, 0.5, 0.1101], ["Ga", 0.1667, 0.8333, 0.1101], ["Ga", 0.0, 0.0, 0.1101], ["Ga", 0.1667, 0.3333, 0.1101], ["Ga", 0.3333, 0.6667, 0.1101], ["Ga", 0.3333, 0.1667, 0.1101], ["Ga", 0.5, 0.5, 0.1101], ["Ga", 0.6667, 0.8333, 0.1101], ["Ga", 0.5, 0.0, 0.1101], ["Ga", 0.6667, 0.3333, 0.1101], ["Ga", 0.8333, 0.6667, 0.1101], ["Ga", 0.8333, 0.1667, 0.1101], ["N", 0.1667, 0.6667, 0.1237], ["N", 0.3333, 1.0, 0.1237], ["N", 0.1667, 0.1667, 0.1237], ["N", 0.3333, 0.5, 0.1237], ["N", 0.5, 0.8333, 0.1237], ["N", 0.5, 0.3333, 0.1237], ["N", 0.6667, 0.6667, 0.1237], ["N", 0.8333, 1.0, 0.1237], ["N", 0.6667, 0.1667, 0.1237], ["N", 0.8333, 0.5, 0.1237], ["N", 0.0, 0.8333, 0.1237], ["N", 1.0, 0.3333, 0.1237], ["Ga", 0.1667, 0.6667, 0.1652], ["Ga", 0.3333, 1.0, 0.1652], ["Ga", 0.1667, 0.1667, 0.1652], ["Ga", 0.3333, 0.5, 0.1652], ["Ga", 0.5, 0.8333, 0.1652], ["Ga", 0.5, 0.3333, 0.1652], ["Ga", 0.6667, 0.6667, 0.1652], ["Ga", 0.8333, 1.0, 0.1652], ["Ga", 0.6667, 0.1667, 0.1652], ["Ga", 0.8333, 0.5, 0.1652], ["Ga", 0.0, 0.8333, 0.1652], ["Ga", 1.0, 0.3333, 0.1652], ["N", 0.0, 0.5, 0.1788], ["N", 0.1667, 0.8333, 0.1788], ["N", 0.0, 0.0, 0.1788], ["N", 0.1667, 0.3333, 0.1788], ["N", 0.3333, 0.6667, 0.1788], ["N", 0.3333, 0.1667, 0.1788], ["N", 0.5, 0.5, 0.1788], ["N", 0.6667, 0.8333, 0.1788], ["N", 0.5, 0.0, 0.1788], ["N", 0.6667, 0.3333, 0.1788], ["N", 0.8333, 0.6667, 0.1788], ["N", 0.8333, 0.1667, 0.1788], ["Ga", 0.0, 0.5, 0.2203], ["Ga", 0.1667, 0.8333, 0.2203], ["Ga", 0.0, 0.0, 0.2203], ["Ga", 0.1667, 0.3333, 0.2203], ["Ga", 0.3333, 0.6667, 0.2203], ["Ga", 0.3333, 0.1667, 0.2203], ["Ga", 0.5, 0.5, 0.2203], ["Ga", 0.6667, 0.8333, 0.2203], ["Ga", 0.5, 0.0, 0.2203], ["Ga", 0.6667, 0.3333, 0.2203], ["Ga", 0.8333, 0.6667, 0.2203], ["Ga", 0.8333, 0.1667, 0.2203], ["N", 0.1667, 0.6667, 0.2338], ["N", 0.3333, 1.0, 0.2338], ["N", 0.1667, 0.1667, 0.2338], ["N", 0.3333, 0.5, 0.2338], ["N", 0.5, 0.8333, 0.2338], ["N", 0.5, 0.3333, 0.2338], ["N", 0.6667, 0.6667, 0.2338], ["N", 0.8333, 1.0, 0.2338], ["N", 0.6667, 0.1667, 0.2338], ["N", 0.8333, 0.5, 0.2338], ["N", 0.0, 0.8333, 0.2338], ["N", 1.0, 0.3333, 0.2338], ["H", 0.3333, 1.0, 0.2555], ["H", 0.1667, 0.1667, 0.2555], ["H", 0.3333, 0.5, 0.2555], ["H", 0.5, 0.8333, 0.2555], ["H", 0.6667, 0.6667, 0.2555], ["H", 0.6667, 0.1667, 0.2555], ["H", 0.8333, 0.5, 0.2555], ["H", 0.0, 0.8333, 0.2555], ["H", 1.0, 0.3333, 0.2555], ["O", 0.2865, 0.3844, 0.9255], ["Al", 0.8055, 0.4136, 0.8255], ["Dy", 0.4887, 0.1515, 0.661], ["O", 0.0052, 0.0468, 0.9611], ["O", 0.4852, 0.1468, 0.7121], ["O", 0.3524, 0.2106, 0.961], ["O", 0.7259, 0.2583, 0.9113], ["O", 0.3401, 0.7061, 0.9662], ["O", 0.9376, 0.8955, 0.7522], ["O", 0.1425, 0.3407, 0.7309], ["O", 0.005, 0.5073, 0.9626], ["O", 0.1513, 0.2724, 0.6349], ["Al", 0.0243, 0.5588, 0.7186], ["O", 0.7747, 0.7354, 0.686], ["Dy", 0.9108, 0.1787, 0.7253], ["O", 0.4551, 0.0736, 0.9228], ["O", 0.1693, 0.121, 0.7824], ["Al", 0.2906, 0.9119, 0.7926], ["O", 0.1913, 0.7678, 0.8657], ["Al", 0.8683, 0.1874, 0.807], ["Al", 0.8265, 0.8274, 0.6507], ["O", 0.4581, 0.9799, 0.6306], ["O", 0.5686, 0.7815, 0.8348], ["Al", 0.0559, 0.8309, 0.7442], ["O", 0.1681, 0.6499, 0.8152], ["Dy", 0.1954, 0.5211, 0.9427], ["O", 0.7211, 0.851, 0.9577], ["Al", 0.4312, 0.3713, 0.9393], ["Al", 0.3776, 0.6919, 0.7154], ["Al", 0.1867, 0.1245, 0.8813], ["O", 0.6745, 0.6369, 0.7362], ["Al", 0.1678, 0.4072, 0.6952], ["Al", 0.3027, 0.0626, 0.9375], ["O", 0.4317, 0.337, 0.7476], ["O", 0.1315, 0.7999, 0.7746], ["Al", 0.7215, 0.2845, 0.7132], ["Dy", 0.3494, 0.6163, 0.8217], ["O", 0.1948, 0.5857, 0.7034], ["O", 0.3924, 0.584, 0.7436], ["O", 0.2108, 0.2902, 0.8732], ["O", 0.1876, 0.9361, 0.7223], ["Al", 0.4563, 0.6265, 0.6545], ["O", 0.4053, 0.2914, 0.6815], ["O", 0.9539, 0.4802, 0.6351], ["O", 0.9172, 0.1326, 0.7745], ["O", 0.3488, 0.1937, 0.6327], ["O", 0.7275, 0.0214, 0.8186], ["O", 0.0654, 0.5144, 0.9065], ["Al", 0.0289, 0.8978, 0.8333], ["O", 0.3901, 0.054, 0.7697], ["O", 0.7207, 0.9181, 0.7267], ["O", 0.4079, 0.2666, 0.8066], ["Al", 0.3028, 0.9445, 0.8555], ["O", 0.906, 0.9102, 0.8092], ["O", 0.827, 0.9797, 0.6727], ["Al", 0.553, 0.9365, 0.8309], ["Al", 0.7224, 0.8566, 0.8127], ["O", 0.5219, 0.5193, 0.962], ["O", 0.4306, 0.8774, 0.8019], ["Al", 0.123, 0.2035, 0.9375], ["O", 0.9667, 0.9852, 0.6333], ["O", 0.6644, 0.8304, 0.7777], ["O", 0.9398, 0.602, 0.6855], ["Al", 0.5177, 0.5264, 0.7566], ["O", 0.2472, 0.4389, 0.7922], ["Al", 0.8553, 0.0372, 0.9447], ["O", 0.671, 0.4184, 0.7118], ["Al", 0.2126, 0.6577, 0.8881], ["O", 0.1845, 0.097, 0.9185], ["O", 0.8668, 0.6964, 0.6343], ["O", 0.8041, 0.6385, 0.956], ["O", 0.3551, 0.9181, 0.6795], ["O", 0.6466, 0.3915, 0.8409], ["O", 0.7893, 0.1392, 0.9601], ["Al", 0.3287, 0.3306, 0.6518], ["O", 0.2388, 0.9003, 0.9575], ["O", 0.9667, 0.1552, 0.9166], ["Dy", 0.5529, 0.2222, 0.881], ["Al", 0.3517, 0.1901, 0.7737], ["Al", 0.3517, 0.9643, 0.715], ["Al", 0.7509, 0.8082, 0.7493], ["Al", 0.7949, 0.6076, 0.7086], ["O", 0.7092, 0.159, 0.7379], ["O", 0.5088, 0.7328, 0.6877], ["O", 0.7745, 0.2711, 0.8057], ["O", 0.1063, 0.5498, 0.756], ["O", 0.0066, 0.2537, 0.8313], ["O", 0.3536, 0.6899, 0.6359], ["Dy", 0.4237, 0.4957, 0.8848], ["Al", 0.4826, 0.3053, 0.7138], ["O", 0.463, 0.4907, 0.6336], ["O", 0.6505, 0.773, 0.6361], ["O", 0.5008, 0.3533, 0.9073], ["O", 0.3167, 0.469, 0.674], ["O", 0.4857, 0.0032, 0.8554], ["Dy", 0.5809, 0.9755, 0.7609], ["Al", 0.0347, 0.6417, 0.8402], ["O", 0.5762, 0.5479, 0.7912], ["O", 0.9414, 0.655, 0.7345], ["O", 0.0767, 0.0454, 0.8529], ["O", 0.1511, 0.7757, 0.6353], ["Al", 0.9816, 0.6433, 0.65], ["Al", 0.9907, 0.0249, 0.7792], ["Al", 0.0613, 0.6204, 0.7847], ["O", 0.8581, 0.1883, 0.6327], ["O", 0.4228, 0.4659, 0.8394], ["Al", 0.3732, 0.8566, 0.945], ["O", 0.6728, 0.3146, 0.9615], ["O", 0.5247, 0.9902, 0.9632], ["O", 0.2618, 0.5562, 0.8673], ["Al", 0.5366, 0.4296, 0.8189], ["O", 0.6649, 0.3029, 0.6312], ["O", 0.9534, 0.7376, 0.8478], ["Al", 0.3268, 0.8306, 0.6479], ["Al", 0.9681, 0.1364, 0.6525], ["Dy", 0.0295, 0.3344, 0.8744], ["O", 0.2141, 0.9389, 0.8235], ["Dy", 0.2139, 0.2638, 0.8239], ["Al", 0.6949, 0.8455, 0.6928], ["O", 0.3237, 0.0926, 0.8734], ["O", 0.5971, 0.645, 0.9106], ["O", 0.0235, 0.25, 0.6826], ["O", 0.9122, 0.563, 0.805], ["O", 0.7165, 0.23, 0.6781], ["Al", 0.6331, 0.155, 0.9427], ["Al", 0.2119, 0.4675, 0.7575], ["Al", 0.8115, 0.3087, 0.6475], ["Dy", 0.8472, 0.4696, 0.9323], ["O", 0.4093, 0.8512, 0.7314], ["Al", 0.6679, 0.6744, 0.9435], ["O", 0.937, 0.463, 0.8537], ["O", 0.1278, 0.3202, 0.9651], ["O", 0.9088, 0.3791, 0.7176], ["O", 0.3234, 0.7465, 0.9156]]}, "definitions": "The barrier for holes is the channel's valence edge less the insulator's, and that for electrons is the insulator's conduction edge less the channel's. By our own rule, the glass's valence edge passes over one filled level for every 20 anions, which in oxides usually puts it 0.2 to 0.7 eV under the highest, and with nitrogen can put it further. Its conduction edge passes over up to as many empty levels that are spread over fewer than ten atoms.", "run_times": ["r²SCAN and HSE06 on the channel's crystal in our DFT code (4 atoms): 11 s on 16 vCPUs (Intel Xeon).", "melt, quench and vibrations of the glass with PET-MAD, 6 runs (115 atoms): 1,027 to 2,901 s each on 4 vCPUs (AMD EPYC, Intel Xeon).", "r²SCAN relaxation of the glass in our DFT code, 6 runs (115 atoms): 144 to 357 s each on 16 vCPUs (AMD EPYC, Intel Xeon).", "levels of the glass in our DFT code, once with HSE06 and twice with dielectric-dependent PBE0, 6 runs (115 atoms): 161 to 325 s each on 16 vCPUs (AMD EPYC, Intel Xeon).", "melt and quench of the insulator on the channel with PET-MAD, 10 runs (302 atoms): 867 to 1,705 s each on 16 vCPUs (AMD EPYC, Intel Xeon).", "r²SCAN relaxation of the stack in our DFT code, 10 runs (392 atoms): 361 to 684 s each on 16 vCPUs (AMD EPYC, Intel Xeon)."]}